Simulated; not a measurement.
{"formula": "BaWF5", "space_group": "C2/c", "property": "magnetic ground state among collinear orders", "method": {"name": "r²SCAN+U (U = 3 eV on W)", "program": "dft", "known_error": "On oxides and halides with a U in our tests, it told rightly whether a magnet has a net moment or is an antiferromagnet in 158 of 184, missed measured ordered moments by 0.3 μB on average, and gave an order to 10 of 11 that really have none. Its competing phases and elements may have used any of our builds. Put on one zero, their energies agreed within 0.13 meV per atom in nine of ten, but about one magnetic run in fifty ended in another state."}, "notes": ["The moments are spins alone, and a site's is that within a sphere whose radius is about 0.4 of its atom's shortest bond. That holds only a third to three quarters of a 4d or 5d ion's spin.", "A label such as F2 counts that element's sites, in the structure's order.", "The values with spin–orbit coupling rest on a further run, with no atom moved and the spins started along c. All the others leave it out.", "The gap in r²SCAN+U may be too narrow, but a U on Mo or W can also open a gap in a crystal that is really a metal.", "The magnetic orders were compared without spin–orbit coupling, which is strong on W, and can change which is lowest."], "caution": "Some of these results are doubtful; see the notes after them.", "values": {"magnetic_order": "antiferromagnetic", "kind_of_order_is_decided_in_this_method": true, "net_moment_μB_per_formula_unit": 0.0, "site_moments_μB": {"W": [1.47, -1.47], "F2": [0.03, -0.03], "F3": [0.04, -0.04]}, "with_spin_orbit": {"sizes_of_spin_moments_μB": {"W": 1.44}}, "without_it_on_the_same_k_points": {"sizes_of_spin_moments_μB": {"W": 1.47}}, "list_of_orders": [{"order": "spins opposed in all of the W–W pairs at 4.13 Å, none at 6.19 Å and all at 6.22 Å", "energy_meV_per_magnetic_atom": -4.9}, {"order": "the ground state's order (spins opposed in all of the W–W pairs at 4.13 Å, all at 6.19 Å and none at 6.22 Å)", "energy_meV_per_magnetic_atom": -4.9}, {"order": "spins opposed in half of the W–W pairs at 4.13 Å, half at 6.19 Å and none at 6.22 Å", "energy_meV_per_magnetic_atom": -2.4}, {"order": "spins opposed in half of the W–W pairs at 4.13 Å, half at 6.19 Å and half at 6.22 Å", "energy_meV_per_magnetic_atom": -2.3}, {"order": "parallel spins", "energy_meV_per_magnetic_atom": 0}]}, "structure": {"cell": {"a": 10.052, "b": 7.317, "c": 8.261, "beta": 114.71}, "sites": [["Ba", "4e", 0, 0.4583, 0.25], ["W", "4a", 0, 0, 0], ["F", "4e", 0, 0.0737, 0.25], ["F", "8f", 0.0097, 0.2822, 0.9743], ["F", "8f", 0.2232, 0.0234, 0.6134]], "relaxed_in": "r²SCAN+U (U = 3 eV on W)", "starting_structure": "a calculated one from the Alexandria database"}, "ground_state": {"method": "r²SCAN+U", "program": "dft", "energy_above_hull_meV_per_atom": 109}, "notes_on_the_results": {"notes": ["By their coarse meshes of k-points, the list's energies can be several meV off.", "Another structure of this formula, one built by analogy with a form of BaCrF₅, in space group P2_12_12_1, lies 48 meV per atom below the crystal.", "The lowest calculated mixture of competing phases rests on the fitted energy of W, with which that metal's compounds are usually off by 0.1 eV for each of its atoms, and seldom by over 0.3. Alloys and other metal-rich compounds of W are left out in r²SCAN+U, and one of them might lower the mixture.", "Spins are opposed in all of the W–W pairs at 4.13 Å. The spins form alternating (001) layers, 3.8 Å apart. The pairs that F bridges at over 140° are W–F–W at 4.13 Å (151°), all opposed.", "This is the lowest state found from nine collinear starts. The list's distances and energies, per W, are from rougher runs with fewer k-points, on the structure relaxed from parallel spins. With the full k-points, and relaxed only where that promised a gain, this state lies 4.9 meV per W below parallel spins. Relaxing this order promised next to no gain, so its structure is the one to which the parallel start relaxed. The list leaves out further states, from −2.3 up."]}}